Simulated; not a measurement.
{"formula": "RbKAgP", "space_group": "P2_1/m", "property": "spin–orbit splittings at the band edges", "method": {"name": "r²SCAN with spin–orbit coupling", "program": "dft", "known_error": "In our tests on 11 semiconductors with no atom heavier than tellurium, r²SCAN's split-off energies were typically 5% under the measured ones (in Carrier and Wei, arXiv:cond-mat/0403409), while its gaps are usually too narrow, and its spin splittings have had only one test against measurement (Sakano et al., arXiv:1205.3005)."}, "notes": ["The bands, and so the gap, were made self-consistent with spin–orbit coupling, with no atom moved.", "The crystal has an inversion, which with time reversal keeps every level twofold, so no band's spins are split.", "The remaining notes are on the crystal's structure and ground state.", "The gap in r²SCAN+rVV10 is typically 20 to 30% too narrow, by our tests."], "values": {"r²SCAN_gap_without_the_coupling_eV": 1.46, "r²SCAN_gap_with_the_coupling_eV": 1.46, "valence_top_at": "Γ", "conduction_bottom_at": "Γ", "valence_spin_splitting_meV": 0, "valence_spin_splitting_coefficient_α_eV_Å": 0, "conduction_spin_splitting_meV": 0, "conduction_spin_splitting_coefficient_α_eV_Å": 0}, "structure": {"cell": {"a": 6.199, "b": 5.944, "c": 6.482, "beta": 104.48}, "sites": [["Rb", "2e", 0.4578, 0.25, 0.813], ["K", "2e", 0.8057, 0.25, 0.4813], ["Ag", "2a", 0, 0, 0], ["P", "2e", 0.2364, 0.25, 0.2605]], "relaxed_in": "r²SCAN+rVV10", "starting_structure": "a calculated one from the Open Quantum Materials Database"}, "ground_state": {"method": "r²SCAN+rVV10", "program": "dft", "energy_above_hull_meV_per_atom": 2, "magnetic_order": "none"}, "notes_on_the_results": {"notes": ["Without the coupling, neither edge is a threefold level that lies clear of the other bands, so no split-off energy is given."]}, "run_times": {"this_property": ["r²SCAN single point, 2 runs (8 atoms): 8 s (36 k-points) and 12 s (168 k-points) on 4 vCPUs.", "r²SCAN single point with band energies, 2 runs (8 atoms, 36 k-points): 5 s (bands at 10 k-points) and 14 s (bands at 111 k-points) on 4 vCPUs.", "r²SCAN+SOC single point with band energies (8 atoms, 36 k-points, with a search for the band edges over many further k-points): 15 s on 16 vCPUs (Intel Xeon).", "Together these used 6.6 vCPU-minutes."]}}